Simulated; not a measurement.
{"formula": "Hf6InSn", "space_group": "Pm-3", "property": "relaxed structure and formation energy", "method": {"name": "r²SCAN", "program": "dft", "known_error": "On alloys and other crystals with few anions or none in our tests, it missed measured formation enthalpies by 0.05 eV per atom and volumes by 1.5% on average. Its competing phases and elements may have used any of our builds. Put on one zero, their energies agreed within 0.13 meV per atom in nine of ten, but about one magnetic run in fifty ended in another state."}, "notes": ["A learned potential took the relaxation's first steps, and DFT finished it. No distortion of lower symmetry was looked for, except any that an order of spins or orbitals brings, so the crystal may be unstable against one.", "The values with spin–orbit coupling rest on a further run, with no atom moved and the spins started along c. All the others leave it out.", "The hull is built from a list of measured and predicted phases of these elements, in the same method. Most of those were relaxed by a learned potential and then loosely by DFT, which in a few left the potential's cell as it was.", "In our tests the cohesive energies of 22 transition metals missed by 0.4 eV per atom on average, and a compound carries its elements' errors in proportion.", "The states at the Fermi level are averaged over about 0.1 eV.", "The formation energy is relative to hcp Hf, tetragonal In and grey Sn.", "Our list of phases has no other structure of this formula, so none was compared.", "r²SCAN puts grey tin, the reference for Sn, about 0.1 eV per atom too far below white tin, the metal (against the real difference in Mehl et al., arXiv:2010.07168). So a metal's formation energy can be about 0.1 eV too high for each Sn atom, as our fit to measured intermetallics also finds, with a wide scatter. That changes its energy above the hull only where elemental Sn is a competing phase."], "caution": "Some of these results are doubtful; see the notes after them.", "values": {"formation_energy_eV_per_atom": -0.194, "energy_above_hull_meV_per_atom": 43, "cohesive_energy_eV_per_atom": 5.67, "band_gap_eV": 0.0, "states_at_fermi_level_per_eV_per_atom": 0.88, "unenhanced_sommerfeld_coefficient_mJ_per_K2_per_mol_of_atoms": 2.07, "density_g_per_cm3": 12.52, "volume_Å3_per_atom": 21.63, "magnetic_order": "ferromagnetic", "kind_of_order_is_decided_in_this_method": false, "net_moment_μB_per_formula_unit": 0.77, "formation_energy_with_spin_orbit_eV_per_atom": -0.194, "band_gap_with_spin_orbit_eV": 0.0, "dimensions_of_bonding": 3, "is_polar": false, "nearest_neighbours_Å": {"Hf–Hf": 2.78, "Hf–In": 3.11, "Hf–Sn": 3.12}, "neighbours": {"Hf": "10 Hf (1 at 2.78, 1 at 2.79 and 8 at 3.41 Å), 2 In at 3.11 Å and 2 Sn at 3.12 Å", "In": "12 Hf at 3.11 Å [icosahedron]", "Sn": "12 Hf at 3.12 Å [icosahedron]"}, "lowest_mixture_of_other_formulas": [{"formula": "Hf3In", "space_group": "I4/mmm", "share_of_atoms": 0.5, "formation_energy_eV_per_atom": -0.185, "structure_is_by_analogy": true}, {"formula": "Hf5Sn3", "space_group": "P6_3/mcm", "share_of_atoms": 0.333, "formation_energy_eV_per_atom": -0.433, "structure_is_from": "the Materials Project"}, {"formula": "Hf", "share_of_atoms": 0.167}], "energy_above_that_mixture_meV_per_atom": 43}, "structure": {"cell": {"a": 5.572}, "sites": [["Hf", "6f", 0.2495, 0, 0.5], ["In", "1a", 0, 0, 0], ["Sn", "1b", 0.5, 0.5, 0.5]], "relaxed_in": "r²SCAN", "before_relaxation": {"source": "a calculated one from the Alexandria database", "space_group": "Pm-3", "cell": {"a": 5.589}, "sites": [["Hf", "6f", 0.2496, 0, 0.5], ["In", "1a", 0, 0, 0], ["Sn", "1b", 0.5, 0.5, 0.5]]}}, "notes_on_the_results": {"notes": ["Its moments are too faint for the states to be ranked, so the kind of order isn't decided.", "DFT often gives a metal weak moments that the real one lacks, so this one's may not be real.", "Its states at the Fermi level have no value with spin–orbit coupling, since the ground state and the further runs with it and without it don't all have the same net moment, which may or may not be the coupling's doing."]}, "run_times": {"relaxation_and_ground_state": ["The learned potential PET-MAD, first guess at the structure, which DFT may not use (8 atoms): 14 s on 4 vCPUs (AMD EPYC).", "r²SCAN single point, 7 runs (8 atoms): from 9 s (250 k-points, light settings) to 2.4 min (250 k-points, spin-polarised, light settings) on 4 vCPUs (Intel Xeon), summing to 4.7 min.", "r²SCAN single point, 3 runs (16 atoms, spin-polarised, light settings): from 12 s (5×5×5 k-mesh) to 32 s (128 k-points) on 16 vCPUs (Intel Xeon), summing to 60 s.", "r²SCAN relaxation (8 atoms, 250 k-points, spin-polarised, 4 steps): 15 s on 16 vCPUs (Intel Xeon).", "r²SCAN single point with band energies (8 atoms, 500 k-points, bands at 98 k-points, spin-polarised): 23 s on 16 vCPUs (Intel Xeon).", "r²SCAN single point with density of states (8 atoms, 108 k-points, 864-point k-mesh for the density of states, spin-polarised): 37 s on 4 vCPUs (Intel Xeon).", "r²SCAN+SOC single point with density of states (8 atoms, 108 k-points, 864-point k-mesh for the density of states): 1.9 min on 16 vCPUs (Intel Xeon).", "Together these used 79 vCPU-minutes."]}}